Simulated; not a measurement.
{"capacitor": "A film of polar (Pca2₁) ZrO₂ (001), 8 cation planes thick, at the polar bulk's lattice, between Cu(111) electrodes", "model": "It's a periodic stack at 0 K, which starts as one domain with abrupt, coherent interfaces, though the search may move their outermost anions. One slab of the electrode joins the film's top to the next image's bottom, which shorts the capacitor. The cell's area is 80.0 Å², each plane has 6 of the film's cations, and the electrodes are strained onto it. Unless a change is named, the film starts stoichiometric, with each face ending in half of a plane of O, one for each outermost cation. Polarisation is counted from the cubic fluorite's, with every O kept between its two planes of cations.", "method": "Plane-wave PAW DFT in VASP 6.6.1 at 520 eV, with 3 irreducible k-points, Gaussian smearing of 0.15 eV and no spin. For each face the learned potential PET-MAD proposed structures, from a basin-hopping search of the registry and the outermost atoms' places, at one orientation of the electrode. Where it found several low ones, they were ranked by three DFT steps each, in a film of 6 cation planes whose middle was held as in the bulk. The whole stack's atoms and its third cell vector were then relaxed in r²SCAN+rVV10, with PET-MAD proposing the steps. Every other method is a single point on that structure. A barrier is the distance from the Fermi level to the film's band edge, extrapolated to its outermost cations along the straight line of the electrostatic potential at its middle's atoms, whose slope is the field. In a polar (001) fluorite that line is fitted with a tail from each face, which falls to 31% a plane, so its field is the one that the middle would have without the faces' distortions. r²SCAN+rVV10's edges are those of a crystal that repeats the film's middle, on a Γ-centred mesh and without spin–orbit coupling. Each other method's edges are those, moved by its difference from r²SCAN+rVV10 in the bulk. r²SCAN+rVV10, PBEsol, LDA and RPBE, whose gaps are too small, are each self-consistent in the whole stack. The values with HSE06's edges keep r²SCAN+rVV10's potential and Fermi level in the stack. The polarisation is the Berry phase of the crystal that repeats the middle, and the displacement field adds the electrons' response to the film's field, by PBEsol's optical permittivity. A layer's offset is null where it lacks a fifth or more of the bulk's anions. A contact is a pair within 1.2 times the sum of its covalent radii, and isn't a bond where anions lie between two metals.", "known_errors": "These ideal interfaces miss our marks against measured ones, which are rough, oxidised and full of defects. Our 52 barriers with HSE06's edges are a mean of 0.6 eV (28%) off, counting three that we couldn't calculate as wholly wrong, and their changes between electrodes 0.47 eV (94%), with 71% of signs right. In GaN the Fermi level always came out too near the valence band, by up to 1.2 eV. In our own tests, HSE06 in the whole stack differed from its edges alone by a mean of 0.15 eV, and by up to 0.7 (25%). An electrode twice as thick moved two stacks' barriers by up to 0.07 eV (3%), and Quantum ESPRESSO matched VASP's PBEsol barriers to a mean of 0.01 eV (under 1%). The barriers' changes on switching also miss our mark. Eight are a mean of 0.7 eV (130%) from measured ones, which is worse than guessing no change. SrRuO₃'s screening length on BaTiO₃ is 2.1 and 3.4 times two measured ones. An electrode twice as thick moved two stacks' changes by 0.05 eV (14 and 10%). Faces of nearly the same energy can have very different barriers, and the search can miss a lower one. Between HfO₂, Hf₀.₅Zr₀.₅O₂ and ZrO₂ on one electrode, beyond the usual shift between those films, 30% of the barriers differed by over 0.25 eV (14% of their mean), and the worst by 2.5 eV, which can reverse the change on switching. So such a difference may come from the face that was found, and not from the film or electrode.", "numerical_checks": "The relaxation took 5 DFT points, and left a largest force of 0.024 eV/Å. With the faces' tails fitted, r²SCAN+rVV10's voltage across the film, as the top's barrier less the bottom's, is 0.72 V, where a plain line gives 0.33. A single point with spin ended with no moment over 0.05 µB. A finer k-mesh moves PBEsol's barriers by up to 0.024 eV (0.6% of its gap), and the voltage across the film from 0.673 to 0.675 V (by 0%).", "the_film's_bulk": {"lattice": "stress-free", "atoms_in_its_cell": 12, "that_cell's_r²SCAN+rVV10_edges_A": [5.269, 5.059, 5.081], "angles_deg": [90.0, 90.0, 90.0], "gaps_eV": {"r²SCAN+rVV10": 4.39, "PBEsol": 3.83, "LDA": 3.79, "RPBE": 3.93, "TASK": 5.1, "HSE06": 5.53}, "the_polar_phase's_r²SCAN+rVV10_polarisation_across_the_film_uC_per_cm2": 54.3, "its_PBEsol_optical_permittivity": 5.43}, "the_electrodes": {"crystal": "fcc Cu", "face": "Cu(111)", "r²SCAN+rVV10_bulk_a_b_c_A": [3.569, 3.569, 3.569], "principal_strains_to_fit_the_film_percent": [1.1, -4.4], "atomic_planes": 5, "atoms_in_its_first_plane": {"Cu": 15}}, "on_switching": {"about": "The downward state is the upward one inverted. Each polarity has its own lowest interfaces, so these include any change in their bonding or registry, which a real electrode may not follow. The effective screening length is ε₀ times the barrier's change over the displacement field's, and is negative where that bonding outweighs the imperfect screening.", "either_electrode": {"electron_barrier_with_the_polarisation_pointing_away_less_towards_it_eV": {"r²SCAN+rVV10": -0.72, "PBEsol": -0.67, "LDA": -0.66, "RPBE": -0.68, "the_methods_agree_in_sign": "yes", "PBEsol_on_a_finer_k-mesh": -0.67}, "r²SCAN+rVV10_effective_screening_length_A": -0.05}}, "polarised_upwards": {"outcome": "It stays polar, with 114% of the bulk's polarisation across its middle.", "between_the_outermost_cation_planes_A": 17.53, "barriers_at_the_bottom_and_top_eV": {"HSE06's edges on r²SCAN+rVV10's line-up": {"for_electrons": [2.23, 2.94], "for_holes": [3.31, 2.6]}, "r²SCAN+rVV10": {"for_electrons": [1.82, 2.53], "for_holes": [2.59, 1.87]}, "PBEsol": {"for_electrons": [1.55, 2.23], "for_holes": [2.29, 1.61]}, "LDA": {"for_electrons": [1.52, 2.18], "for_holes": [2.28, 1.63]}, "RPBE": {"for_electrons": [1.59, 2.27], "for_holes": [2.35, 1.67]}, "PBEsol_on_a_finer_k-mesh": {"for_electrons": [1.53, 2.2], "for_holes": [2.31, 1.64]}}, "upward_field_in_the_film_MV_per_cm": {"r²SCAN+rVV10": 4.1, "PBEsol": 3.8, "LDA": 3.7, "RPBE": 3.9}, "r²SCAN+rVV10_in_the_middle": {"upward_polarisation_of_its_structure_at_no_field_uC_per_cm2": 61.7, "upward_displacement_field_uC_per_cm2": 63.7, "strain_across_the_film_percent": -0.4}, "r²SCAN+rVV10_cation_planes_from_the_bottom": {"height_A": [0.0, 2.52, 5.07, 7.6, 10.14, 12.66, 15.16, 17.53], "cations'_offset_above_their_layer's_anions_A": [null, 0.32, 0.33, 0.33, 0.33, 0.34, 0.37, null], "that_offset_in_the_bulk_A": [0.29, 0.29, 0.29, 0.29, 0.29, 0.29, 0.29, 0.29], "states_at_the_Fermi_level_per_eV_and_cation": [0.034, 0.0018, 0.00012, 1.1e-05, 3.7e-05, 0.00052, 0.0046, 0.092], "nearest_phase_of_each_pair_of_neighbouring_layers": ["polar upwards", "polar upwards", "polar upwards", "polar upwards", "polar upwards", "polar upwards", "polar upwards, but distorted"], "cations'_mean_Bader_charge_e": [2.61, 2.68, 2.68, 2.69, 2.69, 2.69, 2.68, 2.49]}, "r²SCAN+rVV10_interfaces": {"bottom": {"outermost_cations_to_the_electrode's_first_plane_A": 2.88, "that_plane's_buckling_A": 0.32, "outermost_non-metals'_heights_beyond_those_cations_A": {"O": [1.23, 1.24, 1.25, 1.26, 1.26, 1.32]}, "contacts_from_the_film_to_the_electrode": [{"pair": "O–Cu", "per_nm2": 15.0, "shortest_and_mean_A": [1.94, 2.04]}, {"pair": "Zr–Cu", "per_nm2": 27.5, "shortest_and_mean_A": [2.95, 3.37]}], "Bader_charge_of_the_electrode's_nearer_half_e_per_nm2": 2.42, "outermost_non-metals'_mean_Bader_charges_e": {"O": -1.25}, "search": "PET-MAD relaxed 192 structures, and DFT tried 4. In J/m² over the chosen one they had 0.01, 0.00, 0.00, 0.09 in r²SCAN+rVV10, roughly, and -0.02, -0.01, 0.00, 0.05 on PET-MAD."}, "top": {"outermost_cations_to_the_electrode's_first_plane_A": 2.58, "that_plane's_buckling_A": 0.46, "outermost_non-metals'_heights_beyond_those_cations_A": {"O": [-0.05, -0.04, 0.15, 0.24, 0.38, 0.46]}, "contacts_from_the_film_to_the_electrode": [{"pair": "O–Cu", "per_nm2": 5.0, "shortest_and_mean_A": [2.13, 2.2]}, {"pair": "Zr–Cu", "per_nm2": 32.5, "shortest_and_mean_A": [2.73, 3.17]}], "the_film_is_reconstructed_here": "Its atoms under the outermost cations lie up to 0.6 Å from the bulk's sites.", "Bader_charge_of_the_electrode's_nearer_half_e_per_nm2": -1.88, "outermost_non-metals'_mean_Bader_charges_e": {"O": -1.28}, "search": "PET-MAD relaxed 192 structures, and DFT tried 4. In J/m² over the chosen one they had 0.00, 0.16, 0.18, 0.21 in r²SCAN+rVV10, roughly, and 0.00, 0.15, 0.20, 0.21 on PET-MAD."}}, "r²SCAN+rVV10_structure": {"formula": "O96Zr48Cu75", "cell_A": [[5.269, 5.059, 0.0], [-5.269, 10.118, 0.0], [0.126, -0.624, 31.32]], "only_these_atoms_are_printed": "those from 0.7 Å inside the outermost cations' planes to 3.7 Å outside", "atoms_x_y_z_A": "Cu 2.47 6.67 -3.01; Cu 1.71 9.08 -3.00; Cu -0.38 0.98 -2.99; Cu 0.40 13.76 -2.97; Cu -2.39 7.96 -2.94; Cu -0.74 9.79 -2.93; Cu -1.09 3.26 -2.93; Cu 3.19 4.38 -2.92; Cu 1.06 11.42 -2.91; Cu 1.38 2.64 -2.88; Cu 0.74 5.01 -2.87; Cu -1.40 12.12 -2.77; Cu -1.76 5.63 -2.72; Cu -3.20 10.44 -2.70; Cu 0.06 7.32 -2.69; O -1.53 8.82 -1.32; O -4.08 9.23 -1.26; O -1.46 13.65 -1.26; O 1.09 3.83 -1.25; O 1.00 8.67 -1.24; O -1.63 4.10 -1.23; Zr 2.48 7.81 -0.03; Zr -0.17 9.97 -0.03; Zr -2.80 7.81 -0.01; Zr 5.07 4.91 0.02; Zr 2.44 2.70 0.03; Zr -0.15 4.95 0.03; O 0.71 11.76 0.52; O 3.31 6.01 0.55; O -1.93 11.06 0.61; O 0.69 1.60 0.64; O -1.90 6.09 0.67; O 0.74 6.69 0.67; O -0.49 10.80 17.48; Zr 0.19 12.65 17.49; O -3.16 6.96 17.49; Zr -2.43 10.16 17.51; Zr -2.49 5.10 17.52; Zr 0.13 7.58 17.52; Zr 2.79 5.11 17.56; Zr 0.19 2.55 17.57; O -0.55 5.71 17.68; O -3.14 12.00 17.77; O 2.01 6.91 17.91; O 4.65 5.84 17.99; Cu -0.25 5.17 19.81; Cu -2.40 12.23 19.89; Cu 1.58 6.83 20.00; Cu -3.44 8.16 20.06; Cu 4.07 6.15 20.08; Cu -0.60 13.85 20.10; Cu 0.79 9.17 20.10; Cu 3.30 8.56 20.11; Cu -4.07 10.49 20.17; Cu -0.97 7.52 20.18; Cu 0.06 11.52 20.19; Cu 2.22 4.44 20.19; Cu -1.67 9.81 20.19; Cu -2.75 5.80 20.27; Cu 0.43 2.87 20.27"}}, "run_times": ["r²SCAN+rVV10 relaxation of the film's bulk crystal in VASP (12 atoms): 608 s on 32 vCPUs (AMD EPYC).", "r²SCAN+rVV10, PBEsol, LDA, RPBE, TASK band edges of the film's bulk crystal in VASP (12 atoms): 92 s on 32 vCPUs (AMD EPYC).", "HSE06 band edges of the film's bulk crystal in VASP (12 atoms): 2,387 s on 32 vCPUs (AMD EPYC).", "r²SCAN+rVV10 Berry phases and PBEsol optical permittivity of the film's bulk crystal in VASP (12 atoms): 736 s on 32 vCPUs (AMD EPYC).", "r²SCAN+rVV10 relaxation of an electrode's bulk crystal in VASP (4 atoms): 247 s on 16 vCPUs (AMD EPYC).", "search for an interface's structure with the learned potential PET-MAD, 2 runs (147 atoms): 980 to 1,129 s each on 32 vCPUs (AMD EPYC).", "first relaxation of a capacitor with the learned potential PET-MAD, 8 runs (183 to 219 atoms): 18 to 25 s each on 8 vCPUs (AMD EPYC).", "r²SCAN+rVV10 relaxation of a capacitor in VASP, with steps from PET-MAD, 8 runs (183 to 219 atoms): 3,804 to 7,913 s each on 32 vCPUs (AMD EPYC, Intel Xeon).", "r²SCAN+rVV10 single point of a capacitor in VASP, with Bader charges by critic2 (219 atoms): 4,585 s on 32 vCPUs (AMD EPYC).", "PBEsol, LDA, RPBE single points of a capacitor in VASP (219 atoms): 3,689 s on 32 vCPUs (AMD EPYC).", "PBEsol single point of a capacitor in VASP (219 atoms): 3,451 s on 32 vCPUs (AMD EPYC).", "r²SCAN+rVV10 single point of a capacitor with spin in VASP (219 atoms): 7,885 s on 32 vCPUs (AMD EPYC).", "single points of a capacitor in VASP, with no result: 6,361 s on 32 vCPUs (AMD EPYC).", "r²SCAN+rVV10 band edges and Berry phase of a crystal that repeats the film's middle in VASP (12 atoms): 143 s on 32 vCPUs (AMD EPYC)."]}